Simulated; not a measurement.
{"formula": "Ba3(CO3)Cl4", "space_group": "Pnma", "property": "electric field gradients and quadrupole couplings", "method": {"name": "r²SCAN", "program": "dft", "known_error": "In our tests on 74 crystals, 83 quadrupole couplings of various elements lay typically 10% from the measured ones, and within 25% four times in five, though small ones can be far off."}, "notes": ["The gradients are for atoms at rest. Vzz is the tensor's principal value of largest size. A coupling is the size of eQVzz/h, for the isotope's tabulated quadrupole moment Q (Stone, IAEA, INDC(NDS)-0833, 2021). A site's number counts its element's sites in the structure's order.", "The remaining notes are on the crystal's structure and ground state.", "The gap in r²SCAN is typically 20 to 30% too narrow, by our tests."], "caution": "Some of these results are doubtful; see the notes after them.", "structure": {"cell": {"a": 8.411, "b": 9.557, "c": 12.472}, "sites": [["Ba", "4c", 0.045, 0.25, 0.0354], ["Ba", "8d", 0.0501, 0.5075, 0.3195], ["C", "4c", 0.2775, 0.25, 0.2887], ["O", "4c", 0.1403, 0.25, 0.2437], ["O", "8d", 0.1573, 0.6324, 0.8137], ["Cl", "4c", 0.1617, 0.25, 0.7965], ["Cl", "4c", 0.4514, 0.25, 0.0143], ["Cl", "8d", 0.1952, 0.5409, 0.08]], "relaxed_in": "r²SCAN", "starting_structure": "a calculated one from the Materials Project"}, "values": {"sites": {"Ba1": {"Vzz_1e21_V_per_m2": -5.83, "asymmetry": 0.7, "isotope": "137Ba", "quadrupole_coupling_size_MHz": 33.3, "highest_NQR_line_MHz": 18.0}, "Ba2": {"Vzz_1e21_V_per_m2": 7.94, "asymmetry": 0.85, "isotope": "137Ba", "quadrupole_coupling_size_MHz": 45.3, "highest_NQR_line_MHz": 25.2}, "C": {"Vzz_1e21_V_per_m2": 3.05, "asymmetry": 0.04}, "O1": {"Vzz_1e21_V_per_m2": -11.1, "asymmetry": 0.99, "isotope": "17O", "quadrupole_coupling_size_MHz": 6.85, "highest_NQR_line_MHz": 1.81}, "O2": {"Vzz_1e21_V_per_m2": 11.6, "asymmetry": 0.96, "isotope": "17O", "quadrupole_coupling_size_MHz": 7.2, "highest_NQR_line_MHz": 1.92}, "Cl1": {"Vzz_1e21_V_per_m2": -3.23, "asymmetry": 0.15, "Vzz_axis": "towards a neighbouring Ba", "isotope": "35Cl", "quadrupole_coupling_size_MHz": 6.37, "highest_NQR_line_MHz": 3.2}, "Cl2": {"Vzz_1e21_V_per_m2": -2.75, "asymmetry": 0.2, "Vzz_axis": "towards a neighbouring Ba", "isotope": "35Cl", "quadrupole_coupling_size_MHz": 5.44, "highest_NQR_line_MHz": 2.74}, "Cl3": {"Vzz_1e21_V_per_m2": -2.11, "asymmetry": 0.32, "Vzz_axis": "at 14° to its shortest bond (to Ba)", "isotope": "35Cl", "quadrupole_coupling_size_MHz": 4.17, "highest_NQR_line_MHz": 2.12}}}, "ground_state": {"method": "r²SCAN", "program": "dft", "energy_above_hull_meV_per_atom": 0, "magnetic_order": "none"}, "notes_on_the_results": {"notes": ["By Löwdin's projections, Cl1's p orbital along the axis of Vzz holds 1.86 electrons, and the two across it 1.82 each on average; Cl2's p orbital along the axis of Vzz holds 1.87 electrons, and the two across it 1.83 each on average; Cl3's p orbital along the axis of Vzz holds 1.85 electrons, and the two across it 1.83 each on average. These counts move charge from anions to cations, so they compare only between sites with like neighbours, and to about 0.03 electron. In our tests an imbalance of under 0.2 electron followed the gradient poorly.", "Where the asymmetry is near 1, Vzz's sign and axis say little."]}, "run_times": {"this_property": ["r²SCAN single point with electric field gradients (44 atoms, 54 k-points): 28 s on 16 vCPUs (AMD EPYC).", "r²SCAN single point (44 atoms, 54 k-points): 37 s on 16 vCPUs (AMD EPYC).", "Together these used 17 vCPU-minutes."]}}